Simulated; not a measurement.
{"formula": "Zr3Co2Ru", "space_group": "P4/mmm", "property": "electric field gradients and quadrupole couplings", "method": {"name": "r²SCAN", "program": "dft", "known_error": "In our tests on 74 crystals, none a known magnet or with a U, 83 quadrupole couplings lay typically 10% from the measured ones, but small ones can be far off, and in four salts with nearly degenerate d orbitals Fe's Mössbauer splittings were mostly 1.6 to 3 times too large."}, "notes": ["The gradients are for atoms at rest. Vzz is the tensor's principal value of largest size. A coupling is the size of eQVzz/h, for the isotope's tabulated quadrupole moment Q (Stone, IAEA, INDC(NDS)-0833, 2021). A site's number counts its element's sites in the structure's order.", "The gradients are those of the magnetic state, whose order, uneven filling of the orbitals or slight distortion can give a site a gradient or an asymmetry that the structure's symmetry forbids. Where it makes a site's atoms differ, the largest is given. An NQR line leaves out the hyperfine field of that order, which would split it.", "The remaining notes are on the crystal's structure and ground state.", "r²SCAN puts the magnetic metals Cr, Fe and Co too low in energy beside many of their compounds, so one that has been made can seem unstable, most of all where that element is among its competing phases.", "r²SCAN can give a metal moments that are too large, or that the real one lacks, and can choose the wrong order."], "caution": "Some of these results are doubtful; see the notes after them.", "structure": {"cell": {"a": 3.223, "c": 9.71}, "sites": [["Zr", "1a", 0, 0, 0], ["Zr", "2g", 0, 0, 0.3303], ["Co", "2h", 0.5, 0.5, 0.1663], ["Ru", "1d", 0.5, 0.5, 0.5]], "relaxed_in": "r²SCAN", "starting_structure": "a calculated one from the Alexandria database"}, "values": {"sites": {"Zr1": {"Vzz_1e21_V_per_m2": -0.87, "asymmetry": 0.0, "isotope": "91Zr", "quadrupole_coupling_size_MHz": 3.69, "highest_NQR_line_MHz": 1.11}, "Zr2": {"Vzz_1e21_V_per_m2": 0.1, "asymmetry": 0.0, "isotope": "91Zr", "quadrupole_coupling_size_MHz": 0.432, "highest_NQR_line_MHz": 0.13}, "Co": {"Vzz_1e21_V_per_m2": 0.0}, "Ru": {"Vzz_1e21_V_per_m2": -0.21, "asymmetry": 0.0, "isotope": "101Ru", "quadrupole_coupling_size_MHz": 2.37, "highest_NQR_line_MHz": 0.71}}}, "ground_state": {"method": "r²SCAN", "program": "dft", "energy_above_hull_meV_per_atom": 6, "magnetic_order": "ferromagnetic"}, "notes_on_the_results": {"notes": ["At Co, Vzz is under 0.005 in size, and is counted as zero.", "At Zr1, Zr2 and Ru, a coarser mesh of k-points may change the gradient by up to a quarter, or by 0.04 × 10²¹ V/m² where it is small."]}, "run_times": {"this_property": ["r²SCAN single point with electric field gradients, 2 runs (6 atoms, spin-polarised): 24 s (1,800 k-points) and 51 s (3,888 k-points) on 16 vCPUs (AMD EPYC)."]}}